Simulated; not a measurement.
{"formula": "Li3Y2AcS6", "space_group": "C2/m", "property": "electric field gradients and quadrupole couplings", "method": {"name": "r²SCAN", "program": "dft", "known_error": "In our tests on 74 crystals, 83 quadrupole couplings of various elements lay typically 10% from the measured ones, and within 25% four times in five, though small ones can be far off."}, "notes": ["The gradients are for atoms at rest. Vzz is the tensor's principal value of largest size. A coupling is the size of eQVzz/h, for the isotope's tabulated quadrupole moment Q (Stone, IAEA, INDC(NDS)-0833, 2021). A site's number counts its element's sites in the structure's order.", "We haven't compared a gradient at Ac with measurement, so the known error doesn't cover it.", "The values leave out spin–orbit coupling.", "The remaining notes are on the crystal's structure and ground state.", "The gap in r²SCAN is typically 20 to 30% too narrow, by our tests."], "caution": "Some of these results are doubtful; see the notes after them.", "structure": {"cell": {"a": 6.991, "b": 12.24, "c": 6.593, "beta": 109.28}, "sites": [["Li", "2a", 0, 0, 0], ["Li", "4g", 0, 0.3132, 0], ["Y", "4h", 0, 0.1655, 0.5], ["Ac", "2d", 0, 0.5, 0.5], ["S", "4i", 0.2226, 0, 0.7529], ["S", "8j", 0.2452, 0.1775, 0.2496]], "relaxed_in": "r²SCAN", "starting_structure": "a calculated one from the Alexandria database"}, "values": {"sites": {"Li1": {"Vzz_1e21_V_per_m2": -0.109, "asymmetry": 0.25, "Vzz_axis": "towards a neighbouring S", "isotope": "7Li", "quadrupole_coupling_size_MHz": 0.106, "highest_NQR_line_MHz": 0.053}, "Li2": {"Vzz_1e21_V_per_m2": -0.045, "asymmetry": 0.57, "Vzz_axis": "at 44° to its shortest bond (to S)", "isotope": "7Li", "quadrupole_coupling_size_MHz": 0.043, "highest_NQR_line_MHz": 0.023}, "Y": {"Vzz_1e21_V_per_m2": 0.92, "asymmetry": 0.1}, "Ac": {"Vzz_1e21_V_per_m2": 13.4, "asymmetry": 0.04}, "S1": {"Vzz_1e21_V_per_m2": -0.93, "asymmetry": 0.67, "isotope": "33S", "quadrupole_coupling_size_MHz": 1.55, "highest_NQR_line_MHz": 0.834}, "S2": {"Vzz_1e21_V_per_m2": 1.06, "asymmetry": 0.98, "isotope": "33S", "quadrupole_coupling_size_MHz": 1.78, "highest_NQR_line_MHz": 1.02}}}, "ground_state": {"method": "r²SCAN", "program": "dft", "energy_above_hull_meV_per_atom": 53, "magnetic_order": "none"}, "notes_on_the_results": {"notes": ["Where the asymmetry is near 1, Vzz's sign and axis say little."]}, "run_times": {"this_property": ["r²SCAN single point with electric field gradients (12 atoms, 135 k-points): 20 s on 4 vCPUs (Intel Xeon)."]}}